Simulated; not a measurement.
{"series": "Mg on C in 4H-SiC", "what_changes": "the dopant's concentration, and with it the shape of its ordered array", "about": "These values are gathered from the members' own records, and the series may have further members that aren't given here. A pair of members is compared in the methods that have both. The methods disagree on it if two put it in opposite orders, each by more than any stated margin, and it's otherwise too close to tell if one is within that margin. Signs are counted likewise. A percentage is null where the mean size is within the margin. Agreement between methods doesn't show that they're right.", "quantities": [{"quantity": "free electrons for each dopant, with holes negative", "methods_and_checks": ["Plane-wave PAW calculations in VASP 6.6.1 (our patched build) of ordered supercells with the undoped lattice, on r²SCAN's structures (with rVV10 in a layered host), with no spin–orbit coupling. Our own script unfolds their bands onto the host's."], "members": [{"member": "1.56% of the C sites (7.6×10²⁰ cm⁻³)", "note": "It takes the site C 2b, beside 4 Si (hexagonal). It lowers its site's symmetry to the point group m. Another site or form lies close, and the other methods might prefer it. In HSE06, r²SCAN, TASK and LAK it has a moment. In r²SCAN, TASK and LAK a band edge isn't well defined. In HSE06 other states lie between the host's edges, so the cell's own gap is narrower.", "HSE06": 0.0, "r²SCAN": 0.0, "TASK": 0.0, "LAK": 0.0}, {"member": "2.78% of the C sites (1.3×10²¹ cm⁻³)", "note": "It takes the site C 2a, beside 4 Si (quasi-cubic). It lowers its site's symmetry to the point group 1. Another site or form lies close, and the other methods might prefer it. In HSE06, r²SCAN, TASK and LAK other states lie between the host's edges, so the cell's own gap is narrower.", "HSE06": 0.0, "r²SCAN": 0.0, "TASK": 0.0, "LAK": 0.0}, {"member": "6.25% of the C sites (3.0×10²¹ cm⁻³)", "note": "It takes the site C 2a, beside 4 Si (quasi-cubic). It lowers its site's symmetry to the point group m. The dopant's neighbours lie only 2.20 Å from the next dopant's, so this structure and its levels may be peculiar to this array. Another site or form lies close, and the other methods might prefer it. In HSE06, r²SCAN, TASK and LAK a band edge isn't well defined.", "HSE06": 0.0, "r²SCAN": 0.0, "TASK": 0.0, "LAK": 0.0}], "agreement": {"margin": 0.15, "all methods": {"on_each_member's_sign": {"agree": 0, "disagree": 0, "too_close_to_tell": 3}, "on_each_pair's_order": {"agree": 0, "disagree": 0, "too_close_to_tell": 3}}, "r²SCAN against HSE06": {"on_each_member's_sign": {"agree": 0, "disagree": 0, "too_close_to_tell": 3}, "on_each_pair's_order": {"agree": 0, "disagree": 0, "too_close_to_tell": 3}, "mean_difference": 0.0, "mean_absolute_difference_as_percent_of_the_mean_size": null, "mean_absolute_difference_in_changes_between_members_as_percent_of_their_mean_size": null}, "TASK against HSE06": {"on_each_member's_sign": {"agree": 0, "disagree": 0, "too_close_to_tell": 3}, "on_each_pair's_order": {"agree": 0, "disagree": 0, "too_close_to_tell": 3}, "mean_difference": 0.0, "mean_absolute_difference_as_percent_of_the_mean_size": null, "mean_absolute_difference_in_changes_between_members_as_percent_of_their_mean_size": null}, "LAK against HSE06": {"on_each_member's_sign": {"agree": 0, "disagree": 0, "too_close_to_tell": 3}, "on_each_pair's_order": {"agree": 0, "disagree": 0, "too_close_to_tell": 3}, "mean_difference": 0.0, "mean_absolute_difference_as_percent_of_the_mean_size": null, "mean_absolute_difference_in_changes_between_members_as_percent_of_their_mean_size": null}}}, {"quantity": "the gap between the cell's own filled and empty bands, at the undoped lattice, in eV", "methods_and_checks": ["Plane-wave PAW calculations in VASP 6.6.1 (our patched build) of ordered supercells with the undoped lattice, on r²SCAN's structures (with rVV10 in a layered host), with no spin–orbit coupling. Our own script unfolds their bands onto the host's. It's over the k-points that were run, and counts the dopant's own bands. It's negative where they overlap, and isn't given where the carriers are clearly free or a band is partly filled."], "members": [{"member": "1.56% of the C sites (7.6×10²⁰ cm⁻³)", "note": "It takes the site C 2b, beside 4 Si (hexagonal). It lowers its site's symmetry to the point group m. Another site or form lies close, and the other methods might prefer it. In HSE06, r²SCAN, TASK and LAK it has a moment. In r²SCAN, TASK and LAK a band edge isn't well defined. In HSE06 other states lie between the host's edges, so the cell's own gap is narrower.", "HSE06": 0.93, "r²SCAN": 0.523, "TASK": 0.605, "LAK": 0.661}, {"member": "2.78% of the C sites (1.3×10²¹ cm⁻³)", "note": "It takes the site C 2a, beside 4 Si (quasi-cubic). It lowers its site's symmetry to the point group 1. Another site or form lies close, and the other methods might prefer it. In HSE06, r²SCAN, TASK and LAK other states lie between the host's edges, so the cell's own gap is narrower.", "HSE06": 0.988, "r²SCAN": 0.574, "TASK": 0.739, "LAK": 0.713}, {"member": "6.25% of the C sites (3.0×10²¹ cm⁻³)", "note": "It takes the site C 2a, beside 4 Si (quasi-cubic). It lowers its site's symmetry to the point group m. The dopant's neighbours lie only 2.20 Å from the next dopant's, so this structure and its levels may be peculiar to this array. Another site or form lies close, and the other methods might prefer it. In HSE06, r²SCAN, TASK and LAK a band edge isn't well defined.", "HSE06": 0.497, "r²SCAN": 0.193, "TASK": 0.367, "LAK": 0.451}], "agreement": {"margin": 0.01, "all methods": {"on_each_member's_sign": {"agree": 3, "disagree": 0}, "on_each_pair's_order": {"agree": 3, "disagree": 0}}, "r²SCAN against HSE06": {"on_each_member's_sign": {"agree": 3, "disagree": 0}, "on_each_pair's_order": {"agree": 3, "disagree": 0}, "mean_difference": -0.375, "mean_absolute_difference_as_percent_of_the_mean_size": 46.6, "mean_absolute_difference_in_changes_between_members_as_percent_of_their_mean_size": 22.4}, "TASK against HSE06": {"on_each_member's_sign": {"agree": 3, "disagree": 0}, "on_each_pair's_order": {"agree": 3, "disagree": 0}, "mean_difference": -0.235, "mean_absolute_difference_as_percent_of_the_mean_size": 29.2, "mean_absolute_difference_in_changes_between_members_as_percent_of_their_mean_size": 39.7}, "LAK against HSE06": {"on_each_member's_sign": {"agree": 3, "disagree": 0}, "on_each_pair's_order": {"agree": 3, "disagree": 0}, "mean_difference": -0.197, "mean_absolute_difference_as_percent_of_the_mean_size": 24.4, "mean_absolute_difference_in_changes_between_members_as_percent_of_their_mean_size": 46.6}}}, {"quantity": "the change in the gap between the host's band edges, at the undoped lattice, in eV", "methods_and_checks": ["Plane-wave PAW calculations in VASP 6.6.1 (our patched build) of ordered supercells with the undoped lattice, on r²SCAN's structures (with rVV10 in a layered host), with no spin–orbit coupling. Our own script unfolds their bands onto the host's. None of these functionals has the carriers' dynamical screening, which narrows a real doped crystal's gap, and only the hybrid has part of their exchange. The gap's narrowing by carriers missed our check: for Si in β-Ga₂O₃ and Zn in GaAs, HSE06 gave only about 12% of that inferred from measurements, and the meta-GGAs about 5%. For 11 isovalent dopants in tetrahedral hosts and In₂O₃, HSE06's change of gap, with the lattice free, always had the measured sign, and a median error of 0.02 eV, or 18% (15 to 34% in the meta-GGAs). It missed our check on the differences between one host's dopants. The array's shape matters. For 147 dopants in two shapes of cell, scaled to one concentration, r²SCAN's change of gap differed by a median of 0.012 eV (28% of it), and for one in ten by over 0.04 eV, or more than its own size. The edges are the host's own, at Γ and at M, and each is the mean of any states that the dopant splits, at one k-point of the cell. Its own states, a split-off one or another valley may lie further into the gap."], "members": [{"member": "1.56% of the C sites (7.6×10²⁰ cm⁻³)", "note": "It takes the site C 2b, beside 4 Si (hexagonal). It lowers its site's symmetry to the point group m. Another site or form lies close, and the other methods might prefer it. In HSE06, r²SCAN, TASK and LAK it has a moment. In r²SCAN, TASK and LAK a band edge isn't well defined. In HSE06 other states lie between the host's edges, so the cell's own gap is narrower.", "HSE06": 0.186}, {"member": "2.78% of the C sites (1.3×10²¹ cm⁻³)", "note": "It takes the site C 2a, beside 4 Si (quasi-cubic). It lowers its site's symmetry to the point group 1. Another site or form lies close, and the other methods might prefer it. In HSE06, r²SCAN, TASK and LAK other states lie between the host's edges, so the cell's own gap is narrower.", "HSE06": 0.301, "r²SCAN": 0.292, "TASK": 0.282, "LAK": 0.237}, {"member": "6.25% of the C sites (3.0×10²¹ cm⁻³)", "note": "It takes the site C 2a, beside 4 Si (quasi-cubic). It lowers its site's symmetry to the point group m. The dopant's neighbours lie only 2.20 Å from the next dopant's, so this structure and its levels may be peculiar to this array. Another site or form lies close, and the other methods might prefer it. In HSE06, r²SCAN, TASK and LAK a band edge isn't well defined."}]}, {"quantity": "the change in the gap once the lattice is free, in eV", "methods_and_checks": ["Plane-wave PAW calculations in VASP 6.6.1 (our patched build) of ordered supercells with the undoped lattice, on r²SCAN's structures (with rVV10 in a layered host), with no spin–orbit coupling. Our own script unfolds their bands onto the host's. None of these functionals has the carriers' dynamical screening, which narrows a real doped crystal's gap, and only the hybrid has part of their exchange. The gap's narrowing by carriers missed our check: for Si in β-Ga₂O₃ and Zn in GaAs, HSE06 gave only about 12% of that inferred from measurements, and the meta-GGAs about 5%. For 11 isovalent dopants in tetrahedral hosts and In₂O₃, HSE06's change of gap, with the lattice free, always had the measured sign, and a median error of 0.02 eV, or 18% (15 to 34% in the meta-GGAs). It missed our check on the differences between one host's dopants. The array's shape matters. For 147 dopants in two shapes of cell, scaled to one concentration, r²SCAN's change of gap differed by a median of 0.012 eV (28% of it), and for one in ten by over 0.04 eV, or more than its own size. The edges are the host's own, at Γ and at M, and each is the mean of any states that the dopant splits, at one k-point of the cell. Its own states, a split-off one or another valley may lie further into the gap. To that is added the undoped host's change of gap, in r²SCAN, under the strain that would free the doped cell."], "members": [{"member": "1.56% of the C sites (7.6×10²⁰ cm⁻³)", "note": "It takes the site C 2b, beside 4 Si (hexagonal). It lowers its site's symmetry to the point group m. Another site or form lies close, and the other methods might prefer it. In HSE06, r²SCAN, TASK and LAK it has a moment. In r²SCAN, TASK and LAK a band edge isn't well defined. In HSE06 other states lie between the host's edges, so the cell's own gap is narrower.", "HSE06": 0.177}, {"member": "2.78% of the C sites (1.3×10²¹ cm⁻³)", "note": "It takes the site C 2a, beside 4 Si (quasi-cubic). It lowers its site's symmetry to the point group 1. Another site or form lies close, and the other methods might prefer it. In HSE06, r²SCAN, TASK and LAK other states lie between the host's edges, so the cell's own gap is narrower.", "HSE06": 0.27, "r²SCAN": 0.262, "TASK": 0.252, "LAK": 0.206}, {"member": "6.25% of the C sites (3.0×10²¹ cm⁻³)", "note": "It takes the site C 2a, beside 4 Si (quasi-cubic). It lowers its site's symmetry to the point group m. The dopant's neighbours lie only 2.20 Å from the next dopant's, so this structure and its levels may be peculiar to this array. Another site or form lies close, and the other methods might prefer it. In HSE06, r²SCAN, TASK and LAK a band edge isn't well defined."}]}, {"quantity": "the lattice's mean linear strain over the dopants' density, in Å³", "methods_and_checks": ["r²SCAN in VASP 6.6.1 (our patched build): the stress of an ordered supercell, relaxed at the undoped lattice, over the host's stiffness. Against measured lattices, for 17 dopants in Si, Ge, diamond, GaAs, GaSb and two oxides, the median error in the strain over the dopants' density was 0.25 Å³, or 9%, with every sign right, which passed our check. In those oxides, Nb's in SrTiO₃ was 1% too large, and Sn's in In₂O₃ 37% too small. It has no layered host."], "members": [{"member": "1.56% of the C sites (7.6×10²⁰ cm⁻³)", "note": "It takes the site C 2b, beside 4 Si (hexagonal). It lowers its site's symmetry to the point group m. Another site or form lies close, and the other methods might prefer it. In HSE06, r²SCAN, TASK and LAK it has a moment. In r²SCAN, TASK and LAK a band edge isn't well defined. In HSE06 other states lie between the host's edges, so the cell's own gap is narrower.", "r²SCAN": 5.11}, {"member": "2.78% of the C sites (1.3×10²¹ cm⁻³)", "note": "It takes the site C 2a, beside 4 Si (quasi-cubic). It lowers its site's symmetry to the point group 1. Another site or form lies close, and the other methods might prefer it. In HSE06, r²SCAN, TASK and LAK other states lie between the host's edges, so the cell's own gap is narrower.", "r²SCAN": 4.23}, {"member": "6.25% of the C sites (3.0×10²¹ cm⁻³)", "note": "It takes the site C 2a, beside 4 Si (quasi-cubic). It lowers its site's symmetry to the point group m. The dopant's neighbours lie only 2.20 Å from the next dopant's, so this structure and its levels may be peculiar to this array. Another site or form lies close, and the other methods might prefer it. In HSE06, r²SCAN, TASK and LAK a band edge isn't well defined.", "r²SCAN": 4.53}]}]}